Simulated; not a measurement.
{"formula": "Gd3B2N4", "space_group": "Immm", "property": "magnetic ground state among collinear orders", "method": {"name": "r²SCAN", "program": "dft", "known_error": "On compounds whose moments are Gd's in our tests, it told rightly whether a magnet has a net moment or is an antiferromagnet in 74 of 88, and gave a net moment to 14 of the 68 antiferromagnets. Its competing phases and elements may have used any of our builds. Put on one zero, their energies agreed within 0.13 meV per atom in nine of ten, but about one magnetic run in fifty ended in another state."}, "notes": ["The moments are spins alone, and a site's is that within a sphere whose radius is about 0.4 of its atom's shortest bond.", "A label such as Gd1 counts that element's sites, in the structure's order.", "r²SCAN can choose the wrong magnetic order in a metal."], "caution": "Some of these results are doubtful; see the notes after them.", "structure": {"cell": {"a": 3.423, "b": 6.15, "c": 10.578}, "sites": [["Gd", "2a", 0, 0, 0], ["Gd", "4j", 0.5, 0, 0.2985], ["B", "4h", 0, 0.1434, 0.5], ["N", "8l", 0, 0.2589, 0.3787]], "relaxed_in": "r²SCAN", "starting_structure": "a calculated one, made by putting other elements into a structure from the Materials Project or the Crystallography Open Database and relaxing it with the learned potential PET-OMat"}, "values": {"magnetic_order": "antiferromagnetic", "kind_of_order_is_decided_in_this_method": false, "net_moment_μB_per_formula_unit": 0.0, "site_moments_μB": {"Gd1": [6.96, -6.96], "Gd2": [6.89, -6.89]}, "list_of_orders": [{"order": "the ground state's order (spins opposed in none of the Gd1–Gd1 pairs at 3.42 Å, none of the Gd1–Gd2 pairs at 3.59 Å, all of the Gd2–Gd2 pairs at 3.67 Å and all of the Gd1–Gd2 pairs at 5.07 Å)", "energy_meV_per_magnetic_atom": -8.5}, {"order": "spins opposed in none of the Gd1–Gd1 pairs at 3.42 Å, half of the Gd1–Gd2 pairs at 3.59 Å, all of the Gd2–Gd2 pairs at 3.67 Å and half of the Gd1–Gd2 pairs at 5.07 Å", "energy_meV_per_magnetic_atom": -4.4}, {"order": "spins opposed in none of the Gd1–Gd1 pairs at 3.42 Å, none of the Gd1–Gd2 pairs at 3.59 Å, half of the Gd2–Gd2 pairs at 3.67 Å and half of the Gd1–Gd2 pairs at 5.07 Å", "energy_meV_per_magnetic_atom": -1.9}, {"order": "parallel spins", "energy_meV_per_magnetic_atom": 0}]}, "ground_state": {"method": "r²SCAN", "program": "dft", "energy_above_hull_meV_per_atom": 4}, "notes_on_the_results": {"notes": ["By their coarse meshes of k-points, the list's energies can be several meV off.", "The magnetic order is undecided, since the lowest states are too close to rank with confidence. One of them has a net moment of 7.1 μB per formula unit, and the values are for another. Spins are parallel out to 3.59 Å, and opposed in all of the Gd2–Gd2 pairs at 3.67 Å and in all of the Gd1–Gd2 pairs at 3.74 Å. The spins form alternating (010) layers, 3.1 Å apart. The pairs that N bridges at over 140° are Gd–N–Gd at 5.07 Å (170°), all opposed.", "This is the lowest state found from 11 collinear starts. The list's distances and energies, per Gd, are from rougher runs with fewer k-points, on the structure relaxed from parallel spins. With the two compared states relaxed and with the full k-points, this state lies 9.5 meV per Gd below parallel spins. The list leaves out further states, from +0.8 up."]}}